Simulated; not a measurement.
{"formula": "LaAuSnTe3", "space_group": "Cmcm", "property": "effective masses", "method": {"name": "r²SCAN+rVV10 without spin–orbit coupling or phonons, as the bare bands' conductivity masses, averaged over each edge's carriers at 300 K", "program": "The DFT code and BoltzTraP2 26.3.1", "known_error": "In our tests against HSE06 with spin–orbit coupling, r²SCAN's mean masses were 8% off for the electrons of 12 semiconductors and 13% off for the holes of nine, which were mostly too light."}, "notes": ["A carrier's mass is the harmonic mean over directions.", "The distance to the next band is the least at one k-point, among the states within 0.1 eV of the edge.", "Spin–orbit coupling on its heavy atoms can change the masses markedly.", "Coordinates of k are in the reciprocal axes of the conventional cell.", "The remaining notes are on the crystal's structure and ground state.", "Without spin–orbit coupling, a narrow gap in r²SCAN+rVV10 of a compound of Sb, Te, Hg or Tl can be too wide as well as too narrow."], "values": {"electron_mass_mₑ": 0.36, "electron_masses_by_direction_mₑ": {"along b": 0.31, "along a": 0.38, "along c": 0.39}, "electron_density_of_states_mass_mₑ": 0.85, "effective_density_of_conduction_states_at_300_K_per_cm3": 2e+19, "conduction_bottom_at": "zone-boundary point k = (0.5, 0.5, 0)", "distance_to_the_next_conduction_band_eV": 0.46, "hole_mass_mₑ": 0.37, "hole_masses_by_direction_mₑ": {"along a": 0.18, "along b": 0.5, "along c": 1.4}, "hole_density_of_states_mass_mₑ": 0.9, "effective_density_of_valence_states_at_300_K_per_cm3": 2.1e+19, "valence_top_at": "near k = (0.13, 0, 0)", "distance_to_the_next_valence_band_eV": 0.13}, "structure": {"cell": {"a": 4.336, "b": 14.799, "c": 11.475}, "sites": [["La", "4a", 0, 0, 0], ["Au", "4c", 0, 0.474, 0.25], ["Sn", "4c", 0, 0.7724, 0.25], ["Te", "4c", 0, 0.0961, 0.25], ["Te", "8f", 0, 0.3478, 0.0694]], "relaxed_in": "r²SCAN+rVV10", "starting_structure": "a calculated one from the Open Quantum Materials Database"}, "ground_state": {"method": "r²SCAN+rVV10", "program": "dft", "energy_above_hull_meV_per_atom": 104, "magnetic_order": "none"}, "run_times": {"this_property": ["r²SCAN+rVV10 single point with band energies, 6 runs (12 atoms, 80 k-points): from 13 s (bands at 40 k-points) to 30 s (bands at 320 k-points) on 16 vCPUs, summing to 2.2 min.", "r²SCAN+rVV10 single point with band energies (12 atoms, 80 k-points, bands at 1 k-point): 18 s on 4 vCPUs (Intel Xeon).", "BoltzTraP2, band interpolation and Boltzmann transport (12 atoms, 6 bands, 699 irreducible k-points): 31 s on 4 vCPUs (AMD EPYC).", "Together these used 39 vCPU-minutes."]}}